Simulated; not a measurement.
{"formula": "MgTe", "space_group": "P4_2/mnm", "property": "electronic permittivity and Born charges", "method": {"name": "HSE06 perturbation theory, with the ions held, on the structure from r²SCAN+rVV10", "program": "dft", "known_error": "In our tests of HSE06 on 19 crystals without moments, the electronic permittivity was typically 2% from the measured one, and at worst 35% too low."}, "notes": ["The indices and the reflectance, at normal incidence, hold well below the gap and above the vibrations, and the polarisability is by Clausius and Mossotti's relation.", "Tensors have x along a and y in the plane of a and b, and a Born tensor is that of the atom at its site's listed position, with a row for each direction of the field.", "The structure's stability wasn't tested in HSE06.", "The values leave out spin–orbit coupling.", "The remaining notes are on the crystal's structure and ground state.", "The gap in r²SCAN+rVV10 is typically 20 to 30% too narrow, by our tests.", "With spin–orbit coupling a gap in r²SCAN+rVV10 is usually too narrow, so it needn't be nearer the real one than the gap without."], "caution": "Some of these results are doubtful; see the notes after them.", "values": {"electronic_permittivity": 4.78, "refractive_index": 2.19, "principal_refractive_indices": [2.185, 2.185, 2.186], "birefringence": 0.0, "reflectance_below_the_gap": 0.139, "electronic_polarisability_Å3_per_formula_unit": 9.25, "electronic_permittivity_tensor": [[4.78, 0, 0], [0, 4.78, 0], [0, 0, 4.78]], "born_charges_e": [{"site": "Mg", "mean": 1.92, "tensor": [[1.91, 0.24, 0], [0.24, 1.91, 0], [0, 0, 1.93]]}, {"site": "Te", "mean": -1.92, "tensor": [[-1.91, 0.37, 0], [0.37, -1.91, 0], [0, 0, -1.93]]}]}, "structure": {"cell": {"a": 7.739, "c": 4.643}, "sites": [["Mg", "4f", 0.1694, 0.1694, 0], ["Te", "4g", 0.1925, 0.8075, 0]], "relaxed_in": "r²SCAN+rVV10", "starting_structure": "a calculated one from the Alexandria database"}, "ground_state": {"method": "r²SCAN+rVV10", "program": "dft", "energy_above_hull_meV_per_atom": 38, "magnetic_order": "none"}, "notes_on_the_results": {"notes": ["Those differ slightly, which adds to the error of any difference between the runs, and can by itself fail a check.", "The field's first k-mesh was too coarse, so HSE06's response is from a finer one.", "The remaining notes are on the crystal's structure and ground state.", "The crystal lies 38 meV per atom above another structure of this formula, a measured one (COD 1538744) in space group P6_3mc."]}, "run_times": {"this_property": ["HSE06 single point (8 atoms, 8 k-points): 5 s on 16 vCPUs (AMD EPYC).", "HSE06 DFPT permittivity and Born charges with their ground state (8 atoms, 8 k-points): 3.0 min on 16 vCPUs (Intel Xeon).", "r²SCAN DFPT permittivity and Born charges with their ground state (8 atoms, 8 k-points): 63 s on 4 vCPUs (Intel Xeon).", "r²SCAN DFPT permittivity and Born charges with their ground state (8 atoms, 45 k-points, further k-points of its own for the field's response): 37 s on 4 vCPUs (AMD EPYC).", "HSE06 DFPT permittivity and Born charges with their ground state (8 atoms, 45 k-points, further k-points of its own for the field's response): 1.9 min on 32 vCPUs (Intel Xeon).", "Together these used 1.9 vCPU-hours."]}}